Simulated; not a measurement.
{"material": "amorphous SiO₂/largely crystalline HfO₂ with an oxide layer of 75% Ti and 25% Ge", "family": "dipole layers between amorphous silica and largely crystalline hafnia", "design": {"dopant": "Ti", "codopant": "Ge", "share": 25}, "added_cations_1e14_per_cm2": {"Ge": 1.81, "Ti": 5.44}, "method": "Learned potentials made this structure. NEP89 quenched the two films, and PET-MAD relaxed them, and then, with every mass set to 25 u, melted the middle of the stack at 5000 K, held it at 3200 K for 4.5 ps, cooled it to 1400 K in 9 ps and then to 100 K, and relaxed it. r²SCAN at 500 eV (PAW, Γ point, dipole correction) then relaxed it for up to 12 steps, towards 0.12 eV/Å. Atoms tagged 0 stayed where the potentials put them, and those tagged 2 moved as one body. The undoped stacks' and crystalline oxides' values were calculated beforehand in the DFT code, with the same PAW files. A threshold shift is the vacuum step of a blank, which is the same stack with a layer of HfO₂, less this stack's.", "check_against_measurements": "This method missed its check: for six elements, differences between mean shifts were 0.32 V off, where 0.25 was allowed and predicting no change gives 0.44. That supports a large change's direction, and not its size. The other quantities are unchecked. No measured shift was compared for Ge. Measured with Ti alone, in other stacks: about +0.25 V for 1 nm of its oxide (Maeng et al., Applied Physics Letters 96, 082905, 2010).", "limits": "There is no silicon channel, gate metal or fixed charge, and the layer was put at the interface by hand. The potentials have no explicit long-range electrostatics. PET-MAD's energies favour large dipoles more than r²SCAN's do, so it probably exaggerates differences between layers. The slab's free faces can set its gap. The melt's height is fixed by an assumed volume for each oxide, which the added thickness mostly repeats.", "note": "This is one small glass. Its step scatters from glass to glass by 0.6 to 1.2 V, depending on the layer, so only the mean of many is a prediction. A state's shares are as the DFT code divides it among the atoms, and another division would give other shares.", "zero_of_the_shifts": "The blank only adds HfO₂ to HfO₂, which should shift nothing, yet its vacuum step lies 0.26 ± 0.05 V from that of the stack with no layer, for an unknown cause. So the zero of these shifts is unsure by about that much, and those from the blank were mostly more negative than the measured ones. This layer's mean shift is negative from the blank and positive from the stack with no layer, so the calculation doesn't show which way it moves a threshold.", "threshold_shift_of_all_cells_V": {"mean": -0.078, "standard_error": 0.054, "cells": 124, "mean_from_the_stack_with_no_layer": 0.187}, "r2SCAN": {"vacuum_step_hafnia_less_silica_eV": -1.251, "slab_gap_eV": 2.817, "highest_filled_state_shares": {"Si": 0.0, "O": 0.95, "Hf": 0.05, "Ge": 0.0, "Ti": 0.0}, "lowest_empty_state_shares": {"Si": 0.01, "O": 0.22, "Hf": 0.02, "Ge": 0.01, "Ti": 0.75}, "threshold_shift_V": 0.003, "largest_force_left_eV_per_angstrom": 0.166, "dopants": {"Ge": {"effective_coordination_number": 3.94, "oxygen_bond_angstrom": 1.752, "share_of_its_oxygens_on_Si": 0.12, "share_of_its_oxygens_on_Hf": 0.62}, "Ti": {"effective_coordination_number": 4.34, "oxygen_bond_angstrom": 1.87, "share_of_its_oxygens_on_Si": 0.29, "share_of_its_oxygens_on_Hf": 0.52}}, "Si_O_Si_bridges": 43, "oxygens_on_one_Si": 10, "O_O_bonds": 0}, "structure_from_the_learned_potentials": {"cell_angstrom": [10.5, 10.5, 29.0], "elements": "Si O O O O O O Si O Si O O Si O Si Si O O O O O O O Si O Si Si Si O Si O O Si O Si O O O Si Si O O O O O O Si Si O O O O O O Si Si O O O O O Si Si O O O O Si O Si O Si Hf O O Hf O O Hf Hf Hf O O Hf O O Hf O O O O O O Hf Hf O O Hf O O O O O O O O Hf O O Hf O O Hf Hf O O Hf O O O O O O Hf O Hf O O O Hf O O O Hf Hf Hf Hf O O O O O Hf Hf O Ge Ti Ge Ti O O O O O O O O O O Ti O Ti O Ti O Ti O O", "tags": "111010101010111010011001010101100011111010010110000111001101001101000001211112221112221121212212111211121112221221221211222121111212212121212222111111111111111111111111", "positions_angstrom": [[6.925, 4.528, 11.931], [1.105, 4.244, 16.762], [7.126, 8.9, 17.901], [4.388, 4.452, 6.142], [1.46, 8.626, 12.352], [7.135, 4.186, 6.075], [1.958, 1.626, 11.854], [8.097, 5.47, 6.451], [4.48, 1.781, 12.048], [2.338, 1.19, 5.886], [6.285, 1.336, 9.882], [5.652, 2.505, 7.52], [5.879, 7.789, 9.676], [7.138, 6.78, 9.794], [10.166, 2.918, 13.97], [0.326, 8.301, 8.512], [8.468, 0.22, 10.547], [5.387, 7.601, 8.12], [7.51, 8.94, 7.053], [6.222, 5.055, 15.371], [3.044, 6.349, 12.298], [2.685, 3.723, 7.854], [7.8, 0.941, 7.644], [1.117, 2.88, 11.285], [9.202, 10.196, 5.498], [5.871, 1.795, 12.873], [0.176, 9.542, 5.829], [1.758, 5.426, 12.496], [9.549, 5.746, 5.75], [3.328, 1.2, 11.111], [9.204, 8.64, 11.972], [5.148, 8.707, 5.858], [6.307, 1.23, 8.291], [0.181, 9.492, 7.443], [1.764, 9.3, 10.889], [7.758, 5.484, 12.941], [9.502, 8.448, 9.426], [4.746, 7.405, 10.751], [7.324, 5.3, 9.164], [5.132, 10.328, 6.114], [5.412, 5.119, 11.818], [1.743, 5.409, 5.914], [5.978, 4.854, 8.356], [2.042, 4.184, 11.516], [0.517, 6.892, 7.721], [3.438, 1.838, 9.614], [4.609, 6.503, 12.082], [0.481, 6.482, 6.147], [0.49, 7.967, 5.362], [2.345, 2.781, 5.429], [3.814, 0.568, 5.569], [6.362, 9.254, 10.15], [1.631, 8.376, 9.536], [10.39, 3.101, 12.352], [2.765, 4.144, 6.284], [6.256, 7.944, 6.789], [7.612, 4.377, 10.457], [6.564, 0.405, 12.35], [8.501, 5.274, 8.026], [4.917, 0.929, 17.378], [6.557, 0.323, 5.451], [7.849, 10.387, 6.382], [6.889, 0.127, 10.796], [1.911, 7.696, 15.569], [1.267, 0.123, 5.257], [1.002, 2.663, 9.652], [5.297, 0.058, 7.74], [2.272, 2.344, 8.6], [1.971, 1.234, 7.47], [5.749, 4.013, 6.966], [7.004, 6.656, 6.171], [9.513, 9.531, 10.642], [10.005, 2.131, 23.308], [8.106, 9.416, 14.47], [7.086, 3.928, 20.052], [0.873, 5.596, 19.608], [1.994, 0.606, 19.988], [3.607, 3.88, 23.734], [2.164, 7.379, 22.213], [4.755, 5.628, 23.301], [0.528, 2.191, 19.566], [4.727, 7.288, 19.344], [1.59, 6.364, 17.817], [10.003, 5.63, 23.316], [6.005, 5.629, 21.716], [6.047, 0.378, 23.682], [8.111, 3.762, 18.421], [9.526, 4.194, 14.775], [8.855, 7.382, 23.743], [5.458, 9.877, 15.108], [8.858, 0.387, 23.743], [9.944, 7.164, 19.632], [8.856, 3.879, 23.738], [4.754, 9.126, 23.306], [8.534, 0.158, 18.488], [0.754, 9.124, 21.731], [2.872, 0.099, 15.992], [5.964, 5.687, 19.652], [7.978, 0.35, 16.48], [0.798, 3.882, 23.681], [7.234, 7.347, 20.054], [1.534, 5.18, 14.08], [9.866, 6.977, 14.414], [3.282, 9.127, 21.919], [9.893, 4.239, 19.318], [0.241, 10.026, 15.512], [8.546, 7.306, 18.211], [8.534, 2.132, 21.919], [0.798, 0.381, 23.681], [7.42, 7.381, 22.209], [10.08, 0.269, 19.808], [3.607, 7.379, 23.733], [10.006, 9.13, 23.318], [3.561, 6.736, 17.742], [8.533, 9.133, 21.932], [3.279, 5.629, 21.918], [0.77, 5.962, 15.791], [0.761, 2.13, 21.725], [1.64, 1.856, 17.771], [7.232, 0.126, 19.974], [0.753, 5.634, 21.729], [3.286, 2.128, 21.924], [6.048, 3.886, 23.681], [3.131, 0.391, 18.291], [3.607, 0.377, 23.737], [5.925, 9.046, 19.649], [1.836, 3.83, 20.048], [4.695, 7.92, 16.615], [9.406, 6.155, 16.759], [7.421, 0.382, 22.215], [5.121, 7.152, 13.495], [8.532, 5.632, 21.928], [6.047, 7.375, 23.677], [8.222, 5.752, 14.819], [7.418, 3.882, 22.209], [0.618, 8.941, 19.59], [4.754, 2.129, 23.314], [7.31, 5.663, 18.14], [6.008, 2.135, 21.731], [4.596, 4.949, 18.261], [0.797, 7.381, 23.691], [6.008, 9.125, 21.724], [2.169, 3.878, 22.208], [2.17, 0.378, 22.21], [4.298, 10.003, 19.514], [1.674, 9.296, 16.105], [9.13, 0.216, 15.04], [1.839, 2.811, 16.241], [10.458, 7.661, 12.792], [3.188, 10.08, 10.942], [3.881, 5.628, 15.995], [0.454, 10.271, 10.682], [9.701, 9.033, 18.013], [6.828, 3.031, 12.509], [0.998, 2.329, 14.777], [0.41, 6.176, 11.922], [9.218, 2.059, 18.292], [6.506, 3.232, 17.238], [9.088, 1.705, 14.054], [4.584, 0.893, 15.661], [7.076, 7.374, 15.598], [5.223, 6.748, 15.251], [5.564, 1.906, 14.45], [6.907, 9.238, 15.877], [1.94, 9.226, 17.92], [5.084, 4.065, 16.565], [3.616, 2.833, 16.047], [1.948, 7.405, 20.128]]}, "structure_after_r2SCAN": {"cell_angstrom": [10.5, 10.5, 29.0], "elements": "Si O O O O O O Si O Si O O Si O Si Si O O O O O O O Si O Si Si Si O Si O O Si O Si O O O Si Si O O O O O O Si Si O O O O O O Si Si O O O O O Si Si O O O O Si O Si O Si Hf O O Hf O O Hf Hf Hf O O Hf O O Hf O O O O O O Hf Hf O O Hf O O O O O O O O Hf O O Hf O O Hf Hf O O Hf O O O O O O Hf O Hf O O O Hf O O O Hf Hf Hf Hf O O O O O Hf Hf O Ge Ti Ge Ti O O O O O O O O O O Ti O Ti O Ti O Ti O O", "tags": "111010101010111010011001010101100011111010010110000111001101001101000001211112221112221121212212111211121112221221221211222121111212212121212222111111111111111111111111", "positions_angstrom": [[6.945, 4.317, 11.766], [0.871, 3.609, 16.503], [7.019, 8.321, 17.576], [4.388, 4.452, 6.142], [1.758, 8.522, 12.285], [7.135, 4.186, 6.075], [1.989, 1.629, 11.815], [8.097, 5.47, 6.451], [4.477, 1.797, 12.05], [2.338, 1.19, 5.886], [6.324, 1.237, 9.89], [5.652, 2.505, 7.52], [5.842, 7.68, 9.68], [7.112, 6.681, 9.846], [9.888, 2.294, 13.702], [0.326, 8.301, 8.512], [8.463, 0.047, 10.688], [5.387, 7.601, 8.12], [7.51, 8.94, 7.053], [6.245, 4.476, 14.962], [3.075, 5.877, 12.26], [2.685, 3.723, 7.854], [7.8, 0.941, 7.644], [0.937, 2.64, 11.124], [9.202, 10.196, 5.498], [5.865, 1.687, 12.853], [0.176, 9.542, 5.829], [1.658, 5.156, 12.351], [9.549, 5.746, 5.75], [3.357, 1.233, 11.068], [9.524, 8.668, 12.194], [5.148, 8.707, 5.858], [6.307, 1.23, 8.291], [0.181, 9.492, 7.443], [1.885, 9.264, 10.844], [7.778, 5.321, 12.695], [9.568, 8.401, 9.533], [4.645, 7.21, 10.656], [7.337, 5.238, 9.149], [5.132, 10.328, 6.114], [5.424, 4.861, 11.587], [1.743, 5.409, 5.914], [5.978, 4.854, 8.356], [1.624, 4.089, 11.167], [0.517, 6.892, 7.721], [3.471, 1.939, 9.61], [4.584, 6.207, 11.918], [0.481, 6.482, 6.147], [0.49, 7.967, 5.362], [2.345, 2.781, 5.429], [3.814, 0.568, 5.569], [6.311, 9.131, 10.19], [1.684, 8.403, 9.464], [10.159, 2.621, 12.122], [2.765, 4.144, 6.284], [6.256, 7.944, 6.789], [7.653, 4.17, 10.312], [6.44, 0.253, 12.342], [8.501, 5.274, 8.026], [4.621, 0.641, 17.084], [6.557, 0.323, 5.451], [7.849, 10.387, 6.382], [6.865, -0.002, 10.804], [1.886, 7.113, 15.086], [1.267, 0.123, 5.257], [0.896, 2.384, 9.512], [5.297, 0.058, 7.74], [2.272, 2.344, 8.6], [1.971, 1.234, 7.47], [5.749, 4.013, 6.966], [7.004, 6.656, 6.171], [9.62, 9.462, 10.766], [9.94, 1.398, 22.916], [7.774, 8.771, 14.054], [7.116, 3.22, 19.613], [0.839, 4.878, 19.205], [1.934, -0.119, 19.637], [3.542, 3.147, 23.343], [2.099, 6.646, 21.821], [4.69, 4.895, 22.909], [0.395, 1.529, 19.212], [4.687, 6.518, 19.01], [1.638, 5.738, 17.432], [9.938, 4.897, 22.925], [5.94, 4.896, 21.324], [5.982, -0.355, 23.291], [8.152, 3.178, 17.958], [9.27, 3.551, 14.51], [8.79, 6.649, 23.352], [5.37, 9.547, 14.918], [8.793, -0.346, 23.351], [9.882, 6.428, 19.215], [8.791, 3.146, 23.347], [4.688, 8.393, 22.915], [8.456, -0.504, 18.158], [0.689, 8.391, 21.34], [2.733, -0.482, 15.647], [5.894, 4.889, 19.249], [8.057, -0.392, 16.073], [0.733, 3.149, 23.29], [7.175, 6.629, 19.663], [1.41, 4.57, 13.832], [9.881, 6.478, 14.337], [3.217, 8.394, 21.527], [9.875, 3.476, 19.044], [0.163, 9.146, 14.772], [8.417, 6.654, 17.856], [8.469, 1.399, 21.528], [0.733, -0.352, 23.29], [7.355, 6.648, 21.818], [10.001, -0.429, 19.446], [3.541, 6.646, 23.342], [9.94, 8.397, 22.927], [3.609, 6.012, 17.374], [8.468, 8.4, 21.54], [3.214, 4.896, 21.526], [0.733, 5.383, 15.537], [0.696, 1.396, 21.334], [1.455, 1.204, 17.416], [7.136, -0.583, 19.631], [0.688, 4.9, 21.338], [3.22, 1.395, 21.533], [5.982, 3.152, 23.29], [2.963, -0.249, 17.936], [3.542, -0.356, 23.346], [5.84, 8.307, 19.289], [1.805, 3.126, 19.661], [4.686, 7.312, 16.284], [9.364, 5.388, 16.56], [7.356, -0.351, 21.823], [5.166, 6.857, 13.295], [8.467, 4.899, 21.537], [5.981, 6.642, 23.286], [8.252, 5.284, 14.572], [7.353, 3.149, 21.818], [0.518, 8.215, 19.206], [4.688, 1.396, 22.922], [7.197, 5.012, 17.745], [5.942, 1.402, 21.339], [4.573, 4.217, 17.815], [0.732, 6.648, 23.299], [5.943, 8.392, 21.333], [2.104, 3.145, 21.817], [2.105, -0.355, 21.819], [4.195, 9.131, 18.856], [1.584, 8.69, 15.688], [8.986, -0.536, 14.483], [1.614, 2.202, 15.912], [10.765, 7.652, 13.022], [3.269, 10.124, 10.837], [3.907, 4.998, 15.574], [0.542, 10.228, 10.747], [9.588, 8.349, 17.656], [6.882, 2.861, 12.459], [0.651, 1.636, 14.549], [0.493, 6.234, 11.978], [9.108, 1.382, 17.932], [6.539, 2.622, 16.807], [8.824, 1.055, 13.675], [4.366, 0.494, 15.376], [7.076, 6.781, 15.468], [5.238, 6.154, 14.95], [5.511, 1.764, 14.443], [6.755, 8.678, 15.598], [1.705, 8.637, 17.484], [5.149, 3.34, 15.985], [3.325, 2.274, 15.519], [1.868, 6.698, 19.74]]}, "run_times": ["melt and quench of 2 cells with the learned potential PET-MAD, 64 runs (168 atoms): 2,078 to 5,121 s each on 4 vCPUs (AMD EPYC, Intel Xeon).", "r²SCAN relaxation, 128 runs (168 atoms): 101 to 669 s each on 16 vCPUs (AMD EPYC, Intel Xeon).", "HSE06 single point, 4 runs (168 atoms): 376 to 597 s each on 16 vCPUs (AMD EPYC)."]}